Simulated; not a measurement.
{"formula": "Ag2SiF7", "space_group": "C2/c", "property": "a calculation that gave no result", "of": {"calculation": "a fit to the energies of spin orders", "settings": {"transition": "Néel"}}, "method": {"name": "a fit to the energies of spin orders, for the crystal as relaxed in r²SCAN+rVV10", "program": "The DFT code for the ground state"}, "notes": ["The remaining notes are on the crystal's structure and ground state.", "r²SCAN+rVV10 can choose the wrong magnetic order, or give one to a crystal that really has none."], "caution": "Some of these results are doubtful; see the notes after them.", "structure": {"cell": {"a": 11.412, "b": 7.179, "c": 7.616, "beta": 129.75}, "sites": [["Ag", "8f", 0.1943, 0.1586, 0.3079], ["Si", "4e", 0, 0.7374, 0.25], ["F", "4e", 0, 0.2461, 0.25], ["F", "8f", 0.1029, 0.086, 0.9497], ["F", "8f", 0.106, 0.4196, 0.956], ["F", "8f", 0.1215, 0.2493, 0.6954]], "relaxed_in": "r²SCAN+rVV10", "starting_structure": "a calculated one from the Alexandria database"}, "ground_state": {"method": "r²SCAN+rVV10", "program": "dft", "energy_above_hull_meV_per_atom": 74, "magnetic_order": "antiferromagnetic"}, "notes_on_the_results": {"notes": ["Those differ slightly, which adds to the error of any difference between the runs, and can by itself fail a check.", "The calculation in r²SCAN+rVV10 gave no ordering temperature. The couplings were to be fitted to the energies of collinear orders. 13 runs were made, in cells of up to 40 atoms, of which 3 are left out, for moments that changed their sizes or directions. The k-meshes have 48 to 96 points. That leaves too few to fix the couplings, so there are no values. Spins that turn over or change size with their order don't follow a Heisenberg model.", "The remaining notes are on the crystal's structure and ground state.", "The crystal's strongest bonds, judged by their lengths, formed layers before its relaxation, and now form a three-dimensional network.", "In r²SCAN+rVV10, a gap as narrow as this crystal's is often half the real one, or less."]}, "run_times": {"this_calculation": ["r²SCAN+rVV10 single point, 18 runs (spin-polarised): from 9 s (20 atoms, 96 k-points) to 28 s (40 atoms, 48 k-points) on 16 vCPUs (AMD EPYC), summing to 5.9 min.", "r²SCAN+rVV10 single point (20 atoms, 96 k-points, spin-polarised): 40 s on 16 vCPUs (AMD EPYC).", "Together these used 1.8 vCPU-hours."]}}